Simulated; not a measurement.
{"formula": "Sr2PtCl8", "space_group": "C2/m", "property": "spin–orbit splittings at the band edges", "method": {"name": "r²SCAN with spin–orbit coupling", "program": "dft", "known_error": "In our tests on 11 semiconductors with no atom heavier than tellurium, r²SCAN's split-off energies were typically 5% under the measured ones (in Carrier and Wei, arXiv:cond-mat/0403409), while its gaps are usually too narrow, and its spin splittings have had only one test against measurement (Sakano et al., arXiv:1205.3005)."}, "notes": ["The bands, and so the gap, were made self-consistent with spin–orbit coupling, with no atom moved.", "The crystal has an inversion, which with time reversal keeps every level twofold, so no band's spins are split.", "Coordinates of k are in the reciprocal axes of the conventional cell.", "The remaining notes are on the crystal's structure and ground state.", "In our tests on compounds of Rh, Ir, Pd, Pt or Au with oxygen or a halogen, the gap in r²SCAN+rVV10 was typically 30 to 50% narrower than HSE06's, which may itself be too wide."], "values": {"r²SCAN_gap_without_the_coupling_eV": 1.97, "r²SCAN_gap_with_the_coupling_eV": 1.92, "valence_top_at": "zone-boundary point k = (0.5, 0.5, −0.5)", "conduction_bottom_at": "zone-boundary point k = (0.5, 0.5, −0.5)", "valence_spin_splitting_meV": 0, "valence_spin_splitting_coefficient_α_eV_Å": 0, "conduction_spin_splitting_meV": 0, "conduction_spin_splitting_coefficient_α_eV_Å": 0}, "structure": {"cell": {"a": 15.374, "b": 6.21, "c": 6.638, "beta": 91}, "sites": [["Sr", "4i", 0.1386, 0, 0.5213], ["Pt", "2a", 0, 0, 0], ["Cl", "4i", 0.1522, 0, 0.986], ["Cl", "4i", 0.3185, 0, 0.4703], ["Cl", "8j", 0.0072, 0.2512, 0.2559]], "relaxed_in": "r²SCAN+rVV10", "starting_structure": "a calculated one from the Alexandria database"}, "ground_state": {"method": "r²SCAN+rVV10", "program": "dft", "energy_above_hull_meV_per_atom": 79, "magnetic_order": "none"}, "notes_on_the_results": {"notes": ["Without the coupling, neither edge is a threefold level that lies clear of the other bands, so no split-off energy is given."]}, "run_times": {"this_property": ["r²SCAN single point, 2 runs (11 atoms): 6 s (36 k-points) and 12 s (120 k-points) on 4 vCPUs (Intel Xeon).", "r²SCAN single point with band energies (11 atoms, 36 k-points, bands at 66 k-points): 8 s on 16 vCPUs (Intel Xeon).", "r²SCAN single point with band energies, 2 runs (11 atoms, 36 k-points): 9 s (bands at 30 k-points) and 11 s (bands at 32 k-points) on 4 vCPUs (Intel Xeon).", "r²SCAN+SOC single point with band energies (11 atoms, 36 k-points, with a search for the band edges over many further k-points): 12 s on 16 vCPUs (Intel Xeon).", "Together these used 7.9 vCPU-minutes."]}}